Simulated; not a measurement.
{"material": "amorphous Si₅₁La₃₆Al₁₃ oxide", "nominal_atomic_percent": {"Al": 4.72, "La": 13.07, "O": 63.7, "Si": 18.51}, "how_its_cells_were_made": "The learned potential PET-MAD-S 1.6 cooled 6 melts of about 101 atoms (starting temperature 3900 to 4200 K) at 85 to 93 K/ps, with its pressure corrected to DFT's, to 45% of their starting temperature, and then to 300 K in a few ps. VASP, in r²SCAN+rVV10 without spin, then relaxed each glass's atoms and volume at 0 K. Springs kept the hot anions from pairing. So fast a quench leaves more disorder than a real glass has, and the composition may really crystallise or unmix.", "cell": "Number 1 of 6. One cell's values scatter about the glass's.", "atoms_in_the_cell": {"Al": 5, "La": 13, "O": 63, "Si": 18}, "structure": {"method": "A learned potential's quench, last relaxed in r²SCAN+rVV10 by our DFT code.", "cubic_cell_side_angstrom": 11.089, "positions_angstrom": {"Al": [[6.49, 4.7, 8.89], [4.74, 0.19, 2.03], [7.39, 0.83, 6.34], [10.11, 5.16, 7.62], [1.17, 0.11, 10.59]], "La": [[11.07, 0.1, 3.82], [6.61, 8.42, 7.88], [2.69, 8.7, 8.14], [9.26, 10.98, 8.99], [8.64, 8.66, 1.0], [4.26, 10.84, 5.49], [7.28, 2.68, 3.41], [4.29, 4.44, 1.23], [9.9, 8.05, 6.03], [1.85, 4.68, 9.15], [0.1, 4.24, 3.53], [6.09, 7.22, 3.5], [4.75, 3.8, 5.93]], "O": [[7.4, 7.39, 5.73], [3.31, 2.09, 5.11], [4.59, 1.09, 9.47], [1.74, 7.64, 3.3], [4.26, 8.09, 10.22], [0.87, 7.12, 9.94], [2.38, 2.23, 8.41], [4.82, 3.28, 3.37], [8.15, 4.28, 9.17], [4.65, 9.17, 7.12], [10.49, 3.43, 7.35], [8.9, 5.3, 6.3], [10.87, 2.36, 2.07], [9.11, 4.96, 0.43], [5.5, 5.61, 10.04], [2.97, 6.16, 7.75], [4.27, 9.87, 1.15], [6.54, 5.08, 4.86], [3.68, 3.46, 10.27], [2.19, 9.98, 4.52], [8.31, 0.5, 3.67], [2.17, 5.42, 0.28], [10.21, 2.5, 4.78], [10.73, 0.33, 0.38], [5.09, 6.75, 1.26], [9.99, 8.86, 10.18], [2.07, 7.68, 5.84], [0.14, 6.72, 1.47], [7.08, 1.89, 10.09], [6.86, 7.85, 10.44], [9.96, 2.63, 10.51], [7.72, 10.64, 11.01], [8.48, 1.67, 1.22], [2.32, 1.35, 10.93], [8.89, 4.36, 2.94], [0.59, 1.32, 6.48], [0.59, 5.75, 6.86], [6.4, 2.05, 5.56], [0.33, 8.71, 7.95], [10.54, 6.69, 4.01], [4.17, 8.3, 4.28], [10.6, 9.03, 2.55], [6.44, 5.67, 7.41], [3.4, 1.07, 2.69], [2.76, 5.07, 5.35], [5.73, 3.18, 8.28], [8.54, 9.43, 7.71], [5.69, 10.93, 3.46], [5.91, 1.23, 1.24], [10.66, 4.81, 9.4], [6.62, 0.58, 7.92], [0.59, 0.4, 8.94], [6.71, 4.31, 1.57], [6.94, 10.37, 5.56], [10.26, 10.04, 5.32], [2.64, 10.96, 7.31], [2.32, 3.51, 2.87], [7.9, 6.67, 2.0], [9.01, 1.29, 6.85], [9.68, 6.85, 8.33], [2.37, 7.96, 0.92], [7.47, 9.07, 3.17], [2.3, 9.85, 10.37]], "Si": [[9.41, 4.14, 10.16], [2.09, 6.1, 6.36], [5.52, 7.07, 10.81], [1.37, 6.8, 0.4], [10.09, 1.79, 0.83], [2.58, 8.42, 4.42], [3.28, 1.98, 9.83], [10.67, 7.87, 9.11], [7.4, 5.79, 6.06], [3.35, 9.0, 0.2], [6.0, 1.7, 8.9], [7.24, 1.01, 0.37], [0.16, 7.6, 2.89], [10.28, 2.22, 6.36], [3.37, 2.47, 3.52], [7.2, 10.46, 3.94], [1.54, 0.94, 7.72], [8.13, 5.1, 1.72]]}}, "density": {"method": "The volume that VASP's r²SCAN+rVV10 gave after the learned potential's quench.", "known_error": "It was 4% from the measured density (root mean square) in 45 oxide glasses and dense films.", "g_per_cm3": 4.21}, "thermal_conductivity": {"method": "Calculated by the harmonic theory of Allen and Feldman, in r²SCAN+rVV10 without spin, by our plane-wave PAW DFT code. That relaxed the cell's atoms again at its volume, to 0.003 eV/Å, and found its force constants by perturbation theory, at 500 eV and Γ. They were interpolated to 4×4×4 wavevectors, with the long-ranged forces of the Born charges. A mode's diffusivity sums its couplings to the others by the heat flux, and we gave that sum's delta function a Gaussian's standard deviation of 1.3 meV, which is four spacings of the lower half of the modes. The modes have Bose–Einstein statistics, and the structure is frozen at every temperature. Anharmonicity, the long free paths of sound waves, any electrons' heat and a film's interfaces are left out.", "known_error": "It usually reads low, and it failed its check on films. For about 55 bulk oxide glasses at room temperature, it gave a median 0.8 of the measured value, and 0.65 to 1.1 for eight in ten. About a quarter of those were measured as diffusivities, which we multiplied by our own heat capacities. For 19 oxide and nitride films the median was 0.8 too, but that range was 0.5 to 1.6, and it predicted the changes between one laboratory's films no better than assuming none. In–Zn and In–Ga–Zn oxides read 0.45 to 0.75, and no oxide of Hf or Zr could be checked. Other temperatures are nearly unchecked, and the cold values can be much lower still, as Si₃N₄'s was at 100 K.", "at_300_k_w_per_m_k": 0.735, "along_x_y_and_z_at_300_k_w_per_m_k": [0.751, 0.716, 0.738], "by_temperature_w_per_m_k": {"100 K": 0.398, "150 K": 0.53, "200 K": 0.622, "250 K": 0.687, "300 K": 0.735, "400 K": 0.799, "500 K": 0.837, "600 K": 0.861}}, "dielectric_response": {"method": "Perturbation theory in r²SCAN+rVV10 by our DFT code, on a shifted 2×2×2 mesh, with the ions' part from the harmonic modes at Γ. One soft mode can dominate that part in a cell.", "known_error": "These weren't themselves checked against measurements. In 356 oxide cells both constants were a median 2% above those of a method in VASP, whose static constant erred by about 25% against measured oxides. That one was 1.6 to 1.8 times too high for five of nine films with much La or Zr, and only 0.4 to 0.6 of the four highest measured constants, those of Nb₂O₅, SrTa₂O₆, LaLuO₃ and a bismuth borate.", "electronic_dielectric_constant": 3.08, "static_dielectric_constant": 11.4, "mean_born_charges_e": {"Al": 2.84, "La": 4.01, "O": -1.96, "Si": 3.17}}, "run_times": ["r²SCAN+rVV10 relaxation, perturbation theory with a field and Allen–Feldman sums in our DFT code (99 atoms): 408 s on 16 vCPUs (AMD EPYC)."]}